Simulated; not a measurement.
{"formula": "CrSiAsO", "space_group": "Pmc2_1", "property": "lattice thermal conductivity", "of": {"temperature_K": 600}, "method": {"name": "the phonons' Boltzmann equation with three-phonon, four-phonon and isotope scattering but none by electrons or spins, and wave-like tunnelling between branches, on forces from r²SCAN", "program": "The DFT code, phono3py 4.13 and FourPhonon 1.3, with our own scripts for the force constants", "known_error": "In our test of r²SCAN near 300 K on 7 crystals with such strongly damped phonons, it was typically a factor of 1.4 from the measured value, and mostly too low. None of those was a metal or a magnet, or held hydrogen."}, "notes": ["The crystal is taken as perfectly ordered, and any mixing of its elements on one kind of site, as in a solid solution, would usually lower the conductivity, and greatly if their masses differ widely.", "The conductivity is a mean over directions, for the perfect lattice as it is at 0 K, whether or not that survives to this temperature.", "The force constants were fitted to the forces in 46 randomly displaced supercells, without the long-range forces of Born charges, which need a gap.", "The forces are those of the antiferromagnetic state that was calculated, at 0 K. Heat that the spins carry is left out, and so is their scattering of phonons. That scattering would lower the lattice's part, above all where the spins are disordered.", "In r²SCAN the crystal has no gap, or one of under 0.1 eV. Heat that electrons carry, which is most of a good metal's, is left out, and so is their scattering of phonons. In our test, InAs, InSb and black phosphorus, whose calculated gaps are under 0.1 eV, came within 13% of their measured conductivities. Cu, TiC and θ-TaN came within 15% of the lattice's part in published calculations that have that scattering, but W was 4 times as high. Al was about 2 to 3.5 times as high as published even without it. TiN, HfN, TaC and NbC, which were checked for their high values, were 4 to 9 times as high as published lattice parts.", "The strongest bonds set the cubic forces' share, which says little of a loosely held atom.", "The carriers' medians are weighted by the heat that each mode carries, and that of the free path needn't be the product of the other two. These medians follow whichever modes still carry the heat, so more scattering can raise them.", "Branches are counted from the lowest at each wavevector.", "The phonons' mesh has 405 wavevectors, and a listed mode's share of the heat is that of all its equivalent wavevectors together. The modes nearest Γ also stand for the longer waves that the mesh misses, so their shares, and those of the lowest frequencies, depend on the mesh.", "Tunnelling between branches is in the conductivity, and is left out of the shares of the heat and of the medians.", "An element's sites are numbered in the order in which the structure lists them.", "The heat capacity and the diffusivity too are the vibrations' alone.", "The supercells' electrons are smeared by 0.2 eV, which weakens any anomaly that comes from the Fermi surface.", "Wavevectors q are in the reciprocal axes of the conventional cell.", "The remaining notes are on the crystal's structure and ground state.", "The crystal's relaxation began in space group Pmc2_1 with 8 atoms in the primitive cell, and didn't keep that symmetry.", "r²SCAN can give a metal moments that are too large, or that the real one lacks, and can choose the wrong order."], "caution": "Some of these results are doubtful; see the notes after them.", "values": {"conductivity_W_per_m_K": 1.4, "conductivity_by_axis_W_per_m_K": {"a": 1.5, "b": 1.2, "c": 1.3}, "isotopically_pure_conductivity_W_per_m_K": 1.4, "conductivity_in_100_nm_grains_W_per_m_K": 1.2, "conductivity_by_axis_within_one_100_nm_grain_W_per_m_K": {"a": 1.3, "b": 1.0, "c": 1.2}, "frequency_below_which_heat_is_carried_in_100_nm_grains_cm-1": {"50%": 68, "90%": 199}, "percent_of_heat_by_the_lowest_three_branches_in_100_nm_grains": 57, "lattice_thermal_diffusivity_mm2_per_s": 0.55, "isochoric_heat_capacity_MJ_per_m3_K": 2.45, "heat_carriers": {"median_free_path_nm": 7.1, "median_speed_km_per_s": 2.9, "median_lifetime_ps": 2.5, "percent_of_heat_capacity_that_carries_half_the_heat": 0.58}, "frequency_below_which_heat_is_carried_cm-1": {"50%": 59, "90%": 186}, "percent_of_heat_by_frequency_cm-1": {"0 to 25": 7, "25 to 50": 35, "50 to 75": 18, "75 to 100": 9, "100 to 125": 7, "125 to 150": 8, "150 to 175": 5, "175 to 200": 3, "200 to 225": 2, "225 to 250": 2, "over 250": 4}, "percent_of_heat_by_branch": {"1": 11, "2": 33, "3": 19, "4": 4, "5": 3, "6": 3, "7 to 48": 26}, "modes_that_carry_the_most_heat": [{"branch": 3, "at": "q = (0, 1/9, 0)", "equivalent_wavevectors": 2, "frequency_cm-1": 41, "speed_km_per_s": 6.2, "lifetime_ps": 10, "percent_of_heat": 5.1}, {"branch": 3, "at": "q = (0, 0, 1/9)", "equivalent_wavevectors": 2, "frequency_cm-1": 40, "speed_km_per_s": 5.8, "lifetime_ps": 8.7, "percent_of_heat": 3.9}, {"branch": 2, "at": "q = (0, 1/9, 0)", "equivalent_wavevectors": 2, "frequency_cm-1": 19, "speed_km_per_s": 2.9, "lifetime_ps": 37, "percent_of_heat": 3.9}, {"branch": 2, "at": "q = (1/5, 0, 1/9)", "equivalent_wavevectors": 4, "frequency_cm-1": 34, "speed_km_per_s": 3.0, "lifetime_ps": 14, "percent_of_heat": 3.7}, {"branch": 1, "at": "q = (1/5, 0, 0)", "equivalent_wavevectors": 2, "frequency_cm-1": 27, "speed_km_per_s": 3.3, "lifetime_ps": 18, "percent_of_heat": 3.7}, {"branch": 2, "at": "q = (1/5, 1/9, 1/9)", "equivalent_wavevectors": 8, "frequency_cm-1": 44, "speed_km_per_s": 3.3, "lifetime_ps": 6.8, "percent_of_heat": 3.6}, {"branch": 2, "at": "q = (0, 0, 1/9)", "equivalent_wavevectors": 2, "frequency_cm-1": 24, "speed_km_per_s": 3.6, "lifetime_ps": 19, "percent_of_heat": 3.2}, {"branch": 2, "at": "q = (0, 1/9, 1/9)", "equivalent_wavevectors": 4, "frequency_cm-1": 34, "speed_km_per_s": 3.6, "lifetime_ps": 9.2, "percent_of_heat": 2.8}], "heat_capacity_weighted_anharmonic_linewidth_percent_of_frequency": 5.3, "cubic_forces_at_classical_thermal_displacements_percent_of_harmonic": 26, "four_phonon_percent_of_heat_carrying_phonons_scattering": 14, "tunnelling_percent_of_conductivity": 28}, "structure": {"cell": {"a": 7.86, "b": 5.767, "c": 5.637}, "sites": [["Cr", "4c", 0.2323, 0.1243, 0.8027], ["Si", "2a", 0, 0.4037, 0.7438], ["Si", "2b", 0.5, 0.2901, 0.3941], ["As", "2a", 0, 0.1874, 0.1454], ["As", "2b", 0.5, 0.3207, 0.9802], ["O", "4c", 0.3316, 0.149, 0.4821]], "relaxed_in": "r²SCAN", "starting_structure": "a calculated one from the Open Quantum Materials Database"}, "ground_state": {"method": "r²SCAN", "program": "dft", "energy_above_hull_meV_per_atom": 439, "magnetic_order": "antiferromagnetic"}, "notes_on_the_results": {"notes": ["The conductivity would be 14% higher without four-phonon scattering, and unchanged in the relaxation-time approximation.", "Our own correction for the longest sound waves, which phono3py's mesh samples poorly, gives 11% of the conductivity.", "The grains' walls are taken to scatter every phonon. The conductivity in grains includes 0.38 W/(m K) of tunnelling, which was calculated again with the walls' scattering added to the modes' widths. The values by axis within one grain include tunnelling.", "Tunnelling isn't calculated again for the mean values without four-phonon scattering and with one isotope of each element, but is held at 0.38 W/(m K).", "By the fitted force constants, the lowest optical mode at Γ is 73 cm⁻¹, moving the atoms mostly along c, with 48% of its kinetic energy on Si (47% on Si1) and 44% on As (42% on As1); and the lowest mode of the waves that double the cell, at q = (0, 1/2, 0), is 55 cm⁻¹, moving the atoms mostly along c, with 48% of its kinetic energy on As (43% on As1), 25% on Cr and 21% on Si (19% on Si1). A mode can be low because its atoms are heavy, so these shares needn't show which atom is held most loosely.", "At 600 K its phonons are strongly damped. Heat then also shifts their frequencies, which is left out, and can change the value by a third or more.", "A separate calculation of its harmonic spectrum, by frozen waves, found no imaginary mode at its own wavevectors.", "The remaining notes are on the crystal's structure and ground state.", "Another structure of this formula, one from OQMD in space group Pmc2_1 too but with its atoms arranged differently, lies 15 meV per atom below the crystal.", "Against the structure on which the magnetic orders were first compared, the lowest one's relaxation strains the crystal by up to 4.0% and shifts atoms by up to 1.45 Å.", "The ground state's bands, in r²SCAN, touch or overlap only slightly, and that functional can close a real gap."]}, "run_times": {"this_property": ["Drawing of randomly displaced supercells: 3 s on 4 vCPUs (Intel Xeon).", "r²SCAN single point, 50 runs (spin-polarised): from 2.0 min (96 atoms, 12 k-points) to 15 min (160 atoms, 20 k-points) on 16 vCPUs, summing to 5.0 h.", "phono3py and FourPhonon, phonon Boltzmann transport with three-phonon scattering and randomly sampled four-phonon processes, after a fit of force constants to given forces (16 atoms, 405 three-phonon q-points): 4.8 min on 16 vCPUs (AMD EPYC).", "Together these used 82 vCPU-hours."]}}